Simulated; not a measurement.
{"formula": "Cu2MnGeS4", "space_group": "I-42m", "property": "lattice thermal conductivity", "of": {"temperature_K": 300}, "method": {"name": "the phonons' Boltzmann equation with three-phonon, four-phonon and isotope scattering but none by spins, and wave-like tunnelling between branches, on forces from r²SCAN", "program": "The DFT code, phono3py 4.13 and FourPhonon 1.3, with our own scripts for the force constants", "known_error": "In our test of r²SCAN near 300 K on 44 crystals that are bonded in three dimensions, it lay typically 13% above single crystals' measured values and 50% above polycrystals', and one in ten was off by a factor of 2. None of those was a metal or a magnet, or held hydrogen."}, "notes": ["The crystal is taken as perfectly ordered, and any mixing of its elements on one kind of site, as in a solid solution, would usually lower the conductivity, and greatly if their masses differ widely.", "The conductivity is a mean over directions, for the perfect lattice as it is at 0 K, whether or not that survives to this temperature.", "The force constants were fitted to the forces in 68 randomly displaced supercells, with Born charges found by perturbation theory with PBEsol+U, on the crystal as relaxed in that, with a U of 3.9 eV on Mn.", "The strongest bonds set the cubic forces' share, which says little of a loosely held atom.", "The carriers' medians are weighted by the heat that each mode carries, and that of the free path needn't be the product of the other two. These medians follow whichever modes still carry the heat, so more scattering can raise them.", "Branches are counted from the lowest at each wavevector.", "The phonons' mesh has 1,210 wavevectors, and a listed mode's share of the heat is that of all its equivalent wavevectors together. The modes nearest Γ also stand for the longer waves that the mesh misses, so their shares, and those of the lowest frequencies, depend on the mesh. The four-phonon rates are sampled at random, so the lifetime and share of a mode that is scattered mostly that way can be far off.", "Tunnelling between branches is in the conductivity, and is left out of the shares of the heat and of the medians.", "The heat capacity and the diffusivity too are the vibrations' alone.", "Wavevectors q are in the reciprocal axes of the conventional cell.", "The remaining notes are on the crystal's structure and ground state.", "r²SCAN can choose the wrong magnetic order, or give one to a crystal that really has none."], "caution": "The crystal's structure or ground state is in some doubt; see the notes after the results.", "values": {"conductivity_W_per_m_K": 6.7, "conductivity_by_axis_W_per_m_K": {"a": 6.9, "b": 6.9, "c": 6.5}, "isotopically_pure_conductivity_W_per_m_K": 6.8, "conductivity_in_100_nm_grains_W_per_m_K": 3.1, "conductivity_by_axis_within_one_100_nm_grain_W_per_m_K": {"a": 3.3, "b": 3.3, "c": 2.8}, "frequency_below_which_heat_is_carried_in_100_nm_grains_cm-1": {"50%": 52, "90%": 115}, "percent_of_heat_by_the_lowest_three_branches_in_100_nm_grains": 81, "lattice_thermal_diffusivity_mm2_per_s": 3.4, "isochoric_heat_capacity_MJ_per_m3_K": 1.97, "heat_carriers": {"median_free_path_nm": 120, "median_speed_km_per_s": 2.5, "median_lifetime_ps": 44, "percent_of_heat_capacity_that_carries_half_the_heat": 0.51}, "frequency_below_which_heat_is_carried_cm-1": {"50%": 42, "90%": 71}, "percent_of_heat_by_frequency_cm-1": {"0 to 20": 16, "20 to 40": 32, "40 to 60": 34, "60 to 80": 9, "80 to 100": 3, "100 to 120": 2, "over 120": 4}, "percent_of_heat_by_branch": {"1": 35, "2": 33, "3": 23, "4": 1, "5": 1, "6": 2, "7 to 24": 6}, "modes_that_carry_the_most_heat": [{"branch": 3, "at": "q = (1/11, 0, 0)", "equivalent_wavevectors": 4, "frequency_cm-1": 28, "speed_km_per_s": 4.9, "lifetime_ps": 95, "percent_of_heat": 5.4}, {"branch": 2, "at": "q = (1/11, 0, 0)", "equivalent_wavevectors": 4, "frequency_cm-1": 18, "speed_km_per_s": 3.0, "lifetime_ps": 230, "percent_of_heat": 5.1}, {"branch": 3, "at": "q = (1/11, 0, 1/5)", "equivalent_wavevectors": 8, "frequency_cm-1": 45, "speed_km_per_s": 5.0, "lifetime_ps": 42, "percent_of_heat": 4.6}, {"branch": 1, "at": "q = (1/11, 0, 0)", "equivalent_wavevectors": 4, "frequency_cm-1": 16, "speed_km_per_s": 2.9, "lifetime_ps": 170, "percent_of_heat": 3.5}, {"branch": 3, "at": "q = (1/11, 1/11, 0)", "equivalent_wavevectors": 4, "frequency_cm-1": 43, "speed_km_per_s": 5.1, "lifetime_ps": 61, "percent_of_heat": 3.4}, {"branch": 1, "at": "q = (1/11, 0, 1/5)", "equivalent_wavevectors": 8, "frequency_cm-1": 18, "speed_km_per_s": 2.1, "lifetime_ps": 170, "percent_of_heat": 3.3}, {"branch": 3, "at": "q = (0, 0, 1/5)", "equivalent_wavevectors": 2, "frequency_cm-1": 31, "speed_km_per_s": 4.8, "lifetime_ps": 90, "percent_of_heat": 2.9}, {"branch": 2, "at": "q = (1/11, 0, 1/5)", "equivalent_wavevectors": 8, "frequency_cm-1": 27, "speed_km_per_s": 3.0, "lifetime_ps": 63, "percent_of_heat": 2.6}], "heat_capacity_weighted_anharmonic_linewidth_percent_of_frequency": 2.6, "cubic_forces_at_classical_thermal_displacements_percent_of_harmonic": 21, "four_phonon_percent_of_heat_carrying_phonons_scattering": 17, "tunnelling_percent_of_conductivity": 3}, "structure": {"cell": {"a": 5.39, "c": 10.455}, "sites": [["Cu", "4d", 0, 0.5, 0.25], ["Mn", "2a", 0, 0, 0], ["Ge", "2b", 0, 0, 0.5], ["S", "8i", 0.2364, 0.2364, 0.3712]], "relaxed_in": "r²SCAN", "starting_structure": "a calculated one from the Alexandria database"}, "ground_state": {"method": "r²SCAN", "program": "dft", "energy_above_hull_meV_per_atom": 0, "magnetic_order": "antiferromagnetic"}, "notes_on_the_results": {"notes": ["The forces are those of the antiferromagnetic state that was calculated, at 0 K. Its spins then have less symmetry than the crystal, so the fit averages the force constants over their domains, and misses the harmonic forces by 0.9%. Heat that the spins carry is left out, and so is their scattering of phonons. That scattering would lower the lattice's part, above all where the spins are disordered. In our test at 300 K, MnF₂, MnO and MnTe, and NiO and Fe₂O₃ with a U, came out at 0.7 to 1.4 times their measured conductivities, but Cr₂O₃ at 3.4 times.", "The conductivity would be 21% higher without four-phonon scattering, and unchanged in the relaxation-time approximation.", "Our own correction for the longest sound waves, which phono3py's mesh samples poorly, gives 15% of the conductivity.", "The grains' walls are taken to scatter every phonon. The conductivity in grains includes 0.16 W/(m K) of tunnelling, which was calculated again with the walls' scattering added to the modes' widths. The values by axis within one grain include tunnelling.", "By the fitted force constants, the lowest optical mode at Γ is 77 cm⁻¹, moving the atoms mostly perpendicular to c, with 43% of its kinetic energy on Cu, 30% on Mn and 21% on S; and the lowest mode of the waves that double the cell, at q = (1/2, 1/2, 0), is 57 cm⁻¹, moving the atoms mostly perpendicular to c, with 77% of its kinetic energy on Cu and 23% on S. A mode can be low because its atoms are heavy, so these shares needn't show which atom is held most loosely.", "A separate calculation of its harmonic spectrum, by frozen waves, found no imaginary mode at its own wavevectors.", "The remaining notes are on the crystal's structure and ground state.", "Without a U, the gap in r²SCAN of a compound with moments on an open d shell can be several times too narrow."]}, "run_times": {"this_property": ["Drawing of randomly displaced supercells: 2 s on 4 vCPUs (AMD EPYC).", "r²SCAN single point, 72 runs (spin-polarised): from 15 s (48 atoms, 6 k-points) to 1.9 min (80 atoms, 12 k-points) on 16 vCPUs (AMD EPYC), summing to 47 min.", "PBEsol+U single point (16 atoms, 30 k-points, spin-polarised): 16 s on 4 vCPUs (AMD EPYC).", "PBEsol+U single point, 2 runs (16 atoms, spin-polarised): 11 s (144 k-points) and 24 s (160 k-points) on 16 vCPUs (AMD EPYC).", "PBEsol+U relaxation (16 atoms, 64 k-points, spin-polarised, 5 steps): 20 s on 16 vCPUs (AMD EPYC).", "PBEsol+U single point with band energies, 2 runs (16 atoms, 144 k-points, spin-polarised): 16 s (bands at 5 k-points) and 50 s (bands at 141 k-points) on 16 vCPUs (AMD EPYC).", "PBEsol+U DFPT permittivity and Born charges with their ground state (16 atoms, 144 k-points, further k-points of its own for the field's response, spin-polarised): 3.6 min on 16 vCPUs (AMD EPYC).", "phono3py and FourPhonon, phonon Boltzmann transport with three-phonon scattering and randomly sampled four-phonon processes, after a fit of force constants to given forces (8 atoms, 1,210 three-phonon q-points): 6.8 min on 16 vCPUs (AMD EPYC).", "Together these used 16 vCPU-hours."]}}